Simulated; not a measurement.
{"material": "amorphous Ti₀.₇Nb₀.₃O₁.₅₆N₀.₃₉ on GaN", "family": "amorphous insulators on GaN and silicon carbide", "design": {"channel": "GaN", "host": "Ti", "guest": "Nb", "share": 0.3, "nitrogen": 0.2}, "what": "one periodic stack of amorphous Ti₀.₇Nb₀.₃O₁.₅₆N₀.₃₉ and GaN(0001), with two interfaces", "formula": "Ga120Nb11Ti26H18N135O66", "method": "Quenched from the melt with the learned potential PET-MAD, and partly relaxed in r²SCAN with the channel's inner planes held. The barriers use this stack's line-up, HSE06 edges for the channel, and dielectric-dependent PBE0 edges for the vibrating glass. The channel is two mirrored halves, whose backs are capped with hydrogen and face each other across a gap.", "check_against_measurements": {"summary": "Barriers for holes were compared with 18 photoemission values from three groups, mostly of simple oxides on GaN. A change of insulator within one group's values was 0.63 eV off, against 1.03 eV for predicting no change, but among the metal oxides alone it was hardly better than predicting no change. Barriers for electrons failed the same check (1.6 eV off, no better than no change), and oxynitrides, the interface's own dipole and the other properties are unchecked.", "properties": {"barrier for holes": {"bar": "missed, with an error in a change of 0.63 eV, where 0.5 was allowed and predicting no change gives 1.03", "least_change_taken_as_resolved": "0.65 eV"}}, "failed": {"barrier for electrons": "an error in a change of 1.63 eV, against a bar of 0.50 and 1.60 for predicting no change"}}, "known_limit": "Against 12 measured cases on GaN and SiC, ten of this method's conduction edges were within about 0.8 eV, as often high as low. MgO's was about 3 eV too low, and that of an oxide of Al and Ti 1.5 eV too high. So a change in the barrier for electrons between insulators was no better than predicting none.", "caveats": ["By our own rule, a cell is partly crystallised if its cations' strongest Bragg peak is over half a perfect crystal's. Glassy ones have 0.15 to 0.4 of it, and some lie between.", "The hybrid's gaps of these glasses can miss those of real films by about 2 eV either way. Silica's is 9.9 eV against a measured 8.9 (Afanas'ev and Stesmans, 2000), and MgO's barriers on GaN are 2.3 eV for holes and 0.1 for electrons, against a measured 1.2 and 2.8 (Supardan and colleagues, 2019)."], "against_photoemission": "This very pair wasn't compared. In the check's TiO₂ on GaN, the insulator's conduction edge over the channel's valence edge is 0.53 eV above one group's measured value, and the barrier for holes is 0.34 eV above one group's measured value. Nitrogen moves the valence edge, and this design may miss by another amount.", "quench_ps": 13.8, "partly_crystallised": false, "strongest_bragg_peak_of_the_cations": 0.34, "barriers_ev": {"electrons": 0.275, "holes": 0.174}, "r2scan_gap_at_one_k_point_ev": 2.111, "largest_force_left_ev_angstrom": 0.133, "structure_from_learned_potential": {"lattice_angstrom": [[9.567, 5.524, 0.0], [-9.567, 5.524, 0.0], [0.0, 0.0, 46.396]], "sites_fractional": [["Ga", 0.9949, 0.4966, 0.605], ["Ga", 0.1607, 0.8274, 0.6039], ["Ga", 0.9933, 0.9975, 0.604], ["Ga", 0.158, 0.3311, 0.6062], ["Ga", 0.3289, 0.6649, 0.6023], ["Ga", 0.3306, 0.1659, 0.6041], ["Ga", 0.4954, 0.4965, 0.6058], ["Ga", 0.6629, 0.8292, 0.604], ["Ga", 0.4905, 0.9959, 0.6036], ["Ga", 0.6626, 0.3343, 0.604], ["Ga", 0.8311, 0.6652, 0.6055], ["Ga", 0.8265, 0.1611, 0.6046], ["N", 0.1615, 0.6619, 0.5903], ["N", 0.3236, 0.9966, 0.5899], ["N", 0.1625, 0.1668, 0.5921], ["N", 0.3274, 0.4955, 0.5913], ["N", 0.4966, 0.8317, 0.5902], ["N", 0.4957, 0.3328, 0.5903], ["N", 0.6633, 0.6619, 0.5911], ["N", 0.8267, 0.9967, 0.5897], ["N", 0.6601, 0.1646, 0.5918], ["N", 0.8315, 0.4995, 0.5908], ["N", 0.9965, 0.831, 0.5906], ["N", 0.9923, 0.3296, 0.5909], ["Ga", 0.1656, 0.6659, 0.5483], ["Ga", 0.3318, 0.9996, 0.5483], ["Ga", 0.1662, 0.167, 0.5493], ["Ga", 0.3326, 0.4986, 0.549], ["Ga", 0.5001, 0.8334, 0.5484], ["Ga", 0.4996, 0.3336, 0.5486], ["Ga", 0.6666, 0.6658, 0.549], ["Ga", 0.8325, 0.9997, 0.5484], ["Ga", 0.6662, 0.1666, 0.549], ["Ga", 0.8336, 0.5004, 0.5489], ["Ga", 0.9994, 0.8328, 0.5488], ["Ga", 0.9992, 0.333, 0.549], ["N", 0.0, 0.5, 0.535], ["N", 0.1667, 0.8333, 0.535], ["N", 0.0, 0.0, 0.535], ["N", 0.1667, 0.3333, 0.535], ["N", 0.3333, 0.6667, 0.535], ["N", 0.3333, 0.1667, 0.535], ["N", 0.5, 0.5, 0.535], ["N", 0.6667, 0.8333, 0.535], ["N", 0.5, 0.0, 0.535], ["N", 0.6667, 0.3333, 0.535], ["N", 0.8333, 0.6667, 0.535], ["N", 0.8333, 0.1667, 0.535], ["Ga", 0.0, 0.5, 0.4928], ["Ga", 0.1667, 0.8333, 0.4928], ["Ga", 0.0, 0.0, 0.4928], ["Ga", 0.1667, 0.3333, 0.4928], ["Ga", 0.3333, 0.6667, 0.4928], ["Ga", 0.3333, 0.1667, 0.4928], ["Ga", 0.5, 0.5, 0.4928], ["Ga", 0.6667, 0.8333, 0.4928], ["Ga", 0.5, 0.0, 0.4928], ["Ga", 0.6667, 0.3333, 0.4928], ["Ga", 0.8333, 0.6667, 0.4928], ["Ga", 0.8333, 0.1667, 0.4928], ["N", 0.1667, 0.6667, 0.479], ["N", 0.3333, 1.0, 0.479], ["N", 0.1667, 0.1667, 0.479], ["N", 0.3333, 0.5, 0.479], ["N", 0.5, 0.8333, 0.479], ["N", 0.5, 0.3333, 0.479], ["N", 0.6667, 0.6667, 0.479], ["N", 0.8333, 1.0, 0.479], ["N", 0.6667, 0.1667, 0.479], ["N", 0.8333, 0.5, 0.479], ["N", 0.0, 0.8333, 0.479], ["N", 1.0, 0.3333, 0.479], ["Ga", 0.1667, 0.6667, 0.4368], ["Ga", 0.3333, 1.0, 0.4368], ["Ga", 0.1667, 0.1667, 0.4368], ["Ga", 0.3333, 0.5, 0.4368], ["Ga", 0.5, 0.8333, 0.4368], ["Ga", 0.5, 0.3333, 0.4368], ["Ga", 0.6667, 0.6667, 0.4368], ["Ga", 0.8333, 1.0, 0.4368], ["Ga", 0.6667, 0.1667, 0.4368], ["Ga", 0.8333, 0.5, 0.4368], ["Ga", 0.0, 0.8333, 0.4368], ["Ga", 1.0, 0.3333, 0.4368], ["N", 0.0, 0.5, 0.423], ["N", 0.1667, 0.8333, 0.423], ["N", 0.0, 0.0, 0.423], ["N", 0.1667, 0.3333, 0.423], ["N", 0.3333, 0.6667, 0.423], ["N", 0.3333, 0.1667, 0.423], ["N", 0.5, 0.5, 0.423], ["N", 0.6667, 0.8333, 0.423], ["N", 0.5, 0.0, 0.423], ["N", 0.6667, 0.3333, 0.423], ["N", 0.8333, 0.6667, 0.423], ["N", 0.8333, 0.1667, 0.423], ["Ga", 0.0, 0.5, 0.3808], ["Ga", 0.1667, 0.8333, 0.3808], ["Ga", 0.0, 0.0, 0.3808], ["Ga", 0.1667, 0.3333, 0.3808], ["Ga", 0.3333, 0.6667, 0.3808], ["Ga", 0.3333, 0.1667, 0.3808], ["Ga", 0.5, 0.5, 0.3808], ["Ga", 0.6667, 0.8333, 0.3808], ["Ga", 0.5, 0.0, 0.3808], ["Ga", 0.6667, 0.3333, 0.3808], ["Ga", 0.8333, 0.6667, 0.3808], ["Ga", 0.8333, 0.1667, 0.3808], ["N", 0.1667, 0.6667, 0.367], ["N", 0.3333, 1.0, 0.367], ["N", 0.1667, 0.1667, 0.367], ["N", 0.3333, 0.5, 0.367], ["N", 0.5, 0.8333, 0.367], ["N", 0.5, 0.3333, 0.367], ["N", 0.6667, 0.6667, 0.367], ["N", 0.8333, 1.0, 0.367], ["N", 0.6667, 0.1667, 0.367], ["N", 0.8333, 0.5, 0.367], ["N", 0.0, 0.8333, 0.367], ["N", 1.0, 0.3333, 0.367], ["H", 0.3333, 1.0, 0.345], ["H", 0.1667, 0.1667, 0.345], ["H", 0.3333, 0.5, 0.345], ["H", 0.5, 0.8333, 0.345], ["H", 0.6667, 0.6667, 0.345], ["H", 0.6667, 0.1667, 0.345], ["H", 0.8333, 0.5, 0.345], ["H", 0.0, 0.8333, 0.345], ["H", 1.0, 0.3333, 0.345], ["Ga", 0.9984, 0.5002, 0.0005], ["Ga", 0.1647, 0.8328, 0.0005], ["Ga", 0.0033, 0.0092, 0.9994], ["Ga", 0.1761, 0.3458, 0.9987], ["Ga", 0.3366, 0.6736, 0.0041], ["Ga", 0.3333, 0.1706, 0.0014], ["Ga", 0.5086, 0.5067, 0.0005], ["Ga", 0.6684, 0.8366, 0.9983], ["Ga", 0.5019, 0.003, 0.0013], ["Ga", 0.6685, 0.3387, 0.0012], ["Ga", 0.8384, 0.6717, 0.9982], ["Ga", 0.837, 0.1729, 0.0012], ["N", 0.1639, 0.6677, 0.0146], ["N", 0.3323, 0.0006, 0.0141], ["N", 0.17, 0.1756, 0.0138], ["N", 0.3416, 0.5064, 0.0142], ["N", 0.5061, 0.8401, 0.0145], ["N", 0.5009, 0.3355, 0.014], ["N", 0.674, 0.6748, 0.0135], ["N", 0.8328, 0.0032, 0.0132], ["N", 0.6684, 0.1707, 0.0137], ["N", 0.8342, 0.504, 0.0146], ["N", 0.0023, 0.8411, 0.0129], ["N", 0.0056, 0.3382, 0.0144], ["Ga", 0.1653, 0.6666, 0.0565], ["Ga", 0.3328, 0.9997, 0.0561], ["Ga", 0.1667, 0.1679, 0.0558], ["Ga", 0.3342, 0.4995, 0.0562], ["Ga", 0.5022, 0.8348, 0.0564], ["Ga", 0.5002, 0.3336, 0.0562], ["Ga", 0.6684, 0.6683, 0.0555], ["Ga", 0.833, 0.9998, 0.0555], ["Ga", 0.6672, 0.1674, 0.0561], ["Ga", 0.8337, 0.501, 0.0561], ["Ga", 0.9998, 0.8342, 0.0554], ["Ga", 0.0013, 0.3342, 0.0561], ["N", 0.0, 0.5, 0.0698], ["N", 0.1667, 0.8333, 0.0698], ["N", 0.0, 0.0, 0.0698], ["N", 0.1667, 0.3333, 0.0698], ["N", 0.3333, 0.6667, 0.0698], ["N", 0.3333, 0.1667, 0.0698], ["N", 0.5, 0.5, 0.0698], ["N", 0.6667, 0.8333, 0.0698], ["N", 0.5, 0.0, 0.0698], ["N", 0.6667, 0.3333, 0.0698], ["N", 0.8333, 0.6667, 0.0698], ["N", 0.8333, 0.1667, 0.0698], ["Ga", 0.0, 0.5, 0.112], ["Ga", 0.1667, 0.8333, 0.112], ["Ga", 0.0, 0.0, 0.112], ["Ga", 0.1667, 0.3333, 0.112], ["Ga", 0.3333, 0.6667, 0.112], ["Ga", 0.3333, 0.1667, 0.112], ["Ga", 0.5, 0.5, 0.112], ["Ga", 0.6667, 0.8333, 0.112], ["Ga", 0.5, 0.0, 0.112], ["Ga", 0.6667, 0.3333, 0.112], ["Ga", 0.8333, 0.6667, 0.112], ["Ga", 0.8333, 0.1667, 0.112], ["N", 0.1667, 0.6667, 0.1258], ["N", 0.3333, 1.0, 0.1258], ["N", 0.1667, 0.1667, 0.1258], ["N", 0.3333, 0.5, 0.1258], ["N", 0.5, 0.8333, 0.1258], ["N", 0.5, 0.3333, 0.1258], ["N", 0.6667, 0.6667, 0.1258], ["N", 0.8333, 1.0, 0.1258], ["N", 0.6667, 0.1667, 0.1258], ["N", 0.8333, 0.5, 0.1258], ["N", 0.0, 0.8333, 0.1258], ["N", 1.0, 0.3333, 0.1258], ["Ga", 0.1667, 0.6667, 0.1679], ["Ga", 0.3333, 1.0, 0.1679], ["Ga", 0.1667, 0.1667, 0.1679], ["Ga", 0.3333, 0.5, 0.1679], ["Ga", 0.5, 0.8333, 0.1679], ["Ga", 0.5, 0.3333, 0.1679], ["Ga", 0.6667, 0.6667, 0.1679], ["Ga", 0.8333, 1.0, 0.1679], ["Ga", 0.6667, 0.1667, 0.1679], ["Ga", 0.8333, 0.5, 0.1679], ["Ga", 0.0, 0.8333, 0.1679], ["Ga", 1.0, 0.3333, 0.1679], ["N", 0.0, 0.5, 0.1817], ["N", 0.1667, 0.8333, 0.1817], ["N", 0.0, 0.0, 0.1817], ["N", 0.1667, 0.3333, 0.1817], ["N", 0.3333, 0.6667, 0.1817], ["N", 0.3333, 0.1667, 0.1817], ["N", 0.5, 0.5, 0.1817], ["N", 0.6667, 0.8333, 0.1817], ["N", 0.5, 0.0, 0.1817], ["N", 0.6667, 0.3333, 0.1817], ["N", 0.8333, 0.6667, 0.1817], ["N", 0.8333, 0.1667, 0.1817], ["Ga", 0.0, 0.5, 0.2239], ["Ga", 0.1667, 0.8333, 0.2239], ["Ga", 0.0, 0.0, 0.2239], ["Ga", 0.1667, 0.3333, 0.2239], ["Ga", 0.3333, 0.6667, 0.2239], ["Ga", 0.3333, 0.1667, 0.2239], ["Ga", 0.5, 0.5, 0.2239], ["Ga", 0.6667, 0.8333, 0.2239], ["Ga", 0.5, 0.0, 0.2239], ["Ga", 0.6667, 0.3333, 0.2239], ["Ga", 0.8333, 0.6667, 0.2239], ["Ga", 0.8333, 0.1667, 0.2239], ["N", 0.1667, 0.6667, 0.2377], ["N", 0.3333, 1.0, 0.2377], ["N", 0.1667, 0.1667, 0.2377], ["N", 0.3333, 0.5, 0.2377], ["N", 0.5, 0.8333, 0.2377], ["N", 0.5, 0.3333, 0.2377], ["N", 0.6667, 0.6667, 0.2377], ["N", 0.8333, 1.0, 0.2377], ["N", 0.6667, 0.1667, 0.2377], ["N", 0.8333, 0.5, 0.2377], ["N", 0.0, 0.8333, 0.2377], ["N", 1.0, 0.3333, 0.2377], ["H", 0.3333, 1.0, 0.2597], ["H", 0.1667, 0.1667, 0.2597], ["H", 0.3333, 0.5, 0.2597], ["H", 0.5, 0.8333, 0.2597], ["H", 0.6667, 0.6667, 0.2597], ["H", 0.6667, 0.1667, 0.2597], ["H", 0.8333, 0.5, 0.2597], ["H", 0.0, 0.8333, 0.2597], ["H", 1.0, 0.3333, 0.2597], ["O", 0.0959, 0.8298, 0.7411], ["Ti", 0.1291, 0.5853, 0.7768], ["Ti", 0.8619, 0.7734, 0.8835], ["Ti", 0.4995, 0.3539, 0.6674], ["Ti", 0.1972, 0.6853, 0.6673], ["O", 0.1448, 0.5192, 0.6902], ["N", 0.0023, 0.9288, 0.8567], ["O", 0.2457, 0.8587, 0.8543], ["O", 0.655, 0.2986, 0.8582], ["N", 0.5404, 0.8227, 0.7513], ["O", 0.8539, 0.6648, 0.6456], ["Ti", 0.3517, 0.0267, 0.6665], ["O", 0.6996, 0.2002, 0.912], ["O", 0.4479, 0.6356, 0.9174], ["Ti", 0.1952, 0.9954, 0.7605], ["Nb", 0.9897, 0.0902, 0.8827], ["Ti", 0.2786, 0.8435, 0.8169], ["N", 0.6298, 0.9695, 0.6899], ["O", 0.0937, 0.4224, 0.793], ["Ti", 0.9859, 0.163, 0.7301], ["O", 0.3925, 0.4717, 0.7434], ["O", 0.0064, 0.0565, 0.9612], ["O", 0.5232, 0.2324, 0.8074], ["O", 0.5528, 0.5141, 0.9621], ["N", 0.6449, 0.814, 0.6452], ["Nb", 0.8661, 0.8785, 0.7749], ["O", 0.6756, 0.3144, 0.7611], ["O", 0.147, 0.098, 0.8996], ["O", 0.9789, 0.2211, 0.9081], ["O", 0.9243, 0.1646, 0.6938], ["N", 0.0333, 0.1951, 0.8476], ["Ti", 0.8446, 0.3458, 0.7692], ["O", 0.4338, 0.9717, 0.6411], ["Ti", 0.2911, 0.5312, 0.723], ["O", 0.2323, 0.2413, 0.8046], ["N", 0.0517, 0.9395, 0.7905], ["O", 0.3139, 0.8268, 0.6903], ["O", 0.9505, 0.0981, 0.7968], ["O", 0.8213, 0.1398, 0.6445], ["O", 0.8571, 0.8715, 0.6927], ["Ti", 0.8139, 0.3402, 0.9392], ["O", 0.8603, 0.211, 0.9611], ["Ti", 0.8066, 0.4957, 0.6702], ["Nb", 0.1647, 0.9412, 0.8787], ["Nb", 0.5085, 0.1214, 0.765], ["N", 0.6105, 0.0996, 0.7319], ["N", 0.5973, 0.0499, 0.7928], ["O", 0.4834, 0.0084, 0.9612], ["Ti", 0.9413, 0.6688, 0.7355], ["O", 0.3649, 0.9599, 0.7419], ["N", 0.0298, 0.7907, 0.9013], ["O", 0.9819, 0.4911, 0.9605], ["Ti", 0.9966, 0.6485, 0.9357], ["O", 0.4362, 0.6609, 0.6986], ["O", 0.1211, 0.7015, 0.8036], ["O", 0.326, 0.6635, 0.6436], ["Ti", 0.0193, 0.21, 0.9458], ["O", 0.8306, 0.3465, 0.6868], ["O", 0.3344, 0.6904, 0.9652], ["O", 0.1423, 0.7908, 0.6442], ["O", 0.3765, 0.1915, 0.7561], ["Ti", 0.9905, 0.2565, 0.8137], ["O", 0.5813, 0.414, 0.9063], ["Nb", 0.5547, 0.0582, 0.8917], ["Ti", 0.0092, 0.356, 0.67], ["O", 0.6591, 0.4695, 0.6905], ["N", 0.4786, 0.4943, 0.6473], ["O", 0.5102, 0.1572, 0.6852], ["O", 0.9938, 0.4943, 0.6458], ["O", 0.1166, 0.3311, 0.6453], ["N", 0.1803, 0.3751, 0.9573], ["O", 0.6578, 0.8362, 0.9582], ["Ti", 0.3083, 0.2864, 0.7329], ["O", 0.8306, 0.2849, 0.8111], ["O", 0.7699, 0.6211, 0.861], ["O", 0.1328, 0.1082, 0.7403], ["O", 0.8514, 0.4923, 0.916], ["O", 0.3877, 0.7632, 0.8089], ["O", 0.1708, 0.8324, 0.9588], ["Ti", 0.6775, 0.1589, 0.6955], ["O", 0.1574, 0.6097, 0.9177], ["O", 0.3627, 0.1779, 0.6438], ["N", 0.9546, 0.9649, 0.6434], ["O", 0.8131, 0.9216, 0.8926], ["Nb", 0.5637, 0.8639, 0.7898], ["N", 0.3676, 0.0259, 0.9035], ["Ti", 0.4833, 0.6572, 0.6608], ["O", 0.9479, 0.6554, 0.6953], ["Nb", 0.7896, 0.9717, 0.6665], ["O", 0.8213, 0.7098, 0.7557], ["O", 0.167, 0.9724, 0.6819], ["O", 0.6843, 0.3518, 0.9605], ["Nb", 0.2709, 0.5625, 0.9364], ["O", 0.7161, 0.8341, 0.8011], ["Ti", 0.6457, 0.1915, 0.8266], ["Ti", 0.6259, 0.7898, 0.9217], ["O", 0.5637, 0.9094, 0.9048], ["O", 0.2554, 0.6371, 0.747], ["O", 0.3716, 0.3009, 0.6972], ["Nb", 0.3302, 0.0019, 0.9444], ["O", 0.6649, 0.3709, 0.643], ["N", 0.8649, 0.6588, 0.9584], ["O", 0.2626, 0.1067, 0.8445], ["O", 0.4733, 0.407, 0.8476], ["Nb", 0.4825, 0.8955, 0.7205], ["Ti", 0.0895, 0.0687, 0.8229], ["Ti", 0.6837, 0.5272, 0.9384], ["O", 0.8602, 0.9815, 0.7449], ["Nb", 0.9843, 0.8499, 0.669], ["O", 0.9007, 0.2424, 0.7497], ["Ti", 0.6268, 0.4427, 0.8697], ["Ti", 0.3815, 0.2595, 0.8241], ["N", 0.9603, 0.5322, 0.7574], ["O", 0.3252, 0.1491, 0.9613], ["O", 0.5796, 0.0396, 0.8515], ["O", 0.1588, 0.3335, 0.7233], ["O", 0.3155, 0.9891, 0.7923], ["O", 0.7202, 0.6891, 0.9142]]}, "structure_after_r2scan": {"lattice_angstrom": [[9.567, 5.524, 0.0], [-9.567, 5.524, 0.0], [0.0, 0.0, 46.396]], "sites_fractional": [["Ga", 0.9994, 0.4968, 0.605], ["Ga", 0.1644, 0.8276, 0.6042], ["Ga", 0.9976, 0.9977, 0.6039], ["Ga", 0.1619, 0.3312, 0.6062], ["Ga", 0.3321, 0.6649, 0.6029], ["Ga", 0.3355, 0.1669, 0.6048], ["Ga", 0.499, 0.4956, 0.6061], ["Ga", 0.6661, 0.8294, 0.6044], ["Ga", 0.4942, 0.9956, 0.6038], ["Ga", 0.667, 0.3347, 0.604], ["Ga", 0.8354, 0.6657, 0.6053], ["Ga", 0.8302, 0.1604, 0.6048], ["N", 0.1653, 0.6624, 0.5904], ["N", 0.3275, 0.9975, 0.5903], ["N", 0.1673, 0.1674, 0.5922], ["N", 0.3313, 0.4962, 0.5916], ["N", 0.4995, 0.8312, 0.5904], ["N", 0.4998, 0.3327, 0.5904], ["N", 0.6667, 0.662, 0.5914], ["N", 0.8301, 0.9961, 0.5898], ["N", 0.6639, 0.1646, 0.5919], ["N", 0.8356, 0.4997, 0.5907], ["N", 0.0004, 0.8311, 0.5904], ["N", 0.9957, 0.3293, 0.591], ["Ga", 0.1662, 0.6661, 0.5485], ["Ga", 0.3321, 0.9998, 0.5486], ["Ga", 0.167, 0.1672, 0.5494], ["Ga", 0.3331, 0.4988, 0.5492], ["Ga", 0.5004, 0.8333, 0.5485], ["Ga", 0.5, 0.3337, 0.5487], ["Ga", 0.6669, 0.6658, 0.5492], ["Ga", 0.8327, 0.9995, 0.5485], ["Ga", 0.6666, 0.1666, 0.5492], ["Ga", 0.8341, 0.5005, 0.5489], ["Ga", 0.9999, 0.8328, 0.5488], ["Ga", 0.9996, 0.3329, 0.5491], ["N", 0.0, 0.5, 0.535], ["N", 0.1667, 0.8333, 0.535], ["N", 0.0, 0.0, 0.535], ["N", 0.1667, 0.3333, 0.535], ["N", 0.3333, 0.6667, 0.535], ["N", 0.3333, 0.1667, 0.535], ["N", 0.5, 0.5, 0.535], ["N", 0.6667, 0.8333, 0.535], ["N", 0.5, 0.0, 0.535], ["N", 0.6667, 0.3333, 0.535], ["N", 0.8333, 0.6667, 0.535], ["N", 0.8333, 0.1667, 0.535], ["Ga", 0.0, 0.5, 0.4928], ["Ga", 0.1667, 0.8333, 0.4928], ["Ga", 0.0, 0.0, 0.4928], ["Ga", 0.1667, 0.3333, 0.4928], ["Ga", 0.3333, 0.6667, 0.4928], ["Ga", 0.3333, 0.1667, 0.4928], ["Ga", 0.5, 0.5, 0.4928], ["Ga", 0.6667, 0.8333, 0.4928], ["Ga", 0.5, 0.0, 0.4928], ["Ga", 0.6667, 0.3333, 0.4928], ["Ga", 0.8333, 0.6667, 0.4928], ["Ga", 0.8333, 0.1667, 0.4928], ["N", 0.1667, 0.6667, 0.479], ["N", 0.3333, 1.0, 0.479], ["N", 0.1667, 0.1667, 0.479], ["N", 0.3333, 0.5, 0.479], ["N", 0.5, 0.8333, 0.479], ["N", 0.5, 0.3333, 0.479], ["N", 0.6667, 0.6667, 0.479], ["N", 0.8333, 1.0, 0.479], ["N", 0.6667, 0.1667, 0.479], ["N", 0.8333, 0.5, 0.479], ["N", 0.0, 0.8333, 0.479], ["N", 1.0, 0.3333, 0.479], ["Ga", 0.1667, 0.6667, 0.4368], ["Ga", 0.3333, 1.0, 0.4368], ["Ga", 0.1667, 0.1667, 0.4368], ["Ga", 0.3333, 0.5, 0.4368], ["Ga", 0.5, 0.8333, 0.4368], ["Ga", 0.5, 0.3333, 0.4368], ["Ga", 0.6667, 0.6667, 0.4368], ["Ga", 0.8333, 1.0, 0.4368], ["Ga", 0.6667, 0.1667, 0.4368], ["Ga", 0.8333, 0.5, 0.4368], ["Ga", 0.0, 0.8333, 0.4368], ["Ga", 1.0, 0.3333, 0.4368], ["N", 0.0, 0.5, 0.423], ["N", 0.1667, 0.8333, 0.423], ["N", 0.0, 0.0, 0.423], ["N", 0.1667, 0.3333, 0.423], ["N", 0.3333, 0.6667, 0.423], ["N", 0.3333, 0.1667, 0.423], ["N", 0.5, 0.5, 0.423], ["N", 0.6667, 0.8333, 0.423], ["N", 0.5, 0.0, 0.423], ["N", 0.6667, 0.3333, 0.423], ["N", 0.8333, 0.6667, 0.423], ["N", 0.8333, 0.1667, 0.423], ["Ga", 0.0, 0.5, 0.3808], ["Ga", 0.1667, 0.8333, 0.3808], ["Ga", 0.0, 0.0, 0.3808], ["Ga", 0.1667, 0.3333, 0.3808], ["Ga", 0.3333, 0.6667, 0.3808], ["Ga", 0.3333, 0.1667, 0.3808], ["Ga", 0.5, 0.5, 0.3808], ["Ga", 0.6667, 0.8333, 0.3808], ["Ga", 0.5, 0.0, 0.3808], ["Ga", 0.6667, 0.3333, 0.3808], ["Ga", 0.8333, 0.6667, 0.3808], ["Ga", 0.8333, 0.1667, 0.3808], ["N", 0.1667, 0.6667, 0.367], ["N", 0.3333, 1.0, 0.367], ["N", 0.1667, 0.1667, 0.367], ["N", 0.3333, 0.5, 0.367], ["N", 0.5, 0.8333, 0.367], ["N", 0.5, 0.3333, 0.367], ["N", 0.6667, 0.6667, 0.367], ["N", 0.8333, 1.0, 0.367], ["N", 0.6667, 0.1667, 0.367], ["N", 0.8333, 0.5, 0.367], ["N", 0.0, 0.8333, 0.367], ["N", 1.0, 0.3333, 0.367], ["H", 0.3333, 1.0, 0.345], ["H", 0.1667, 0.1667, 0.345], ["H", 0.3333, 0.5, 0.345], ["H", 0.5, 0.8333, 0.345], ["H", 0.6667, 0.6667, 0.345], ["H", 0.6667, 0.1667, 0.345], ["H", 0.8333, 0.5, 0.345], ["H", 0.0, 0.8333, 0.345], ["H", 1.0, 0.3333, 0.345], ["Ga", 0.9972, 0.4981, 0.0005], ["Ga", 0.1626, 0.83, 0.0008], ["Ga", 0.0019, 0.0068, 0.9994], ["Ga", 0.1746, 0.3436, 0.9987], ["Ga", 0.3353, 0.6711, 0.0035], ["Ga", 0.3318, 0.1687, 0.0011], ["Ga", 0.5076, 0.5038, 0.9994], ["Ga", 0.6672, 0.834, 0.9986], ["Ga", 0.5007, 0.0012, 0.0011], ["Ga", 0.6674, 0.3371, 0.001], ["Ga", 0.8362, 0.6686, 0.9976], ["Ga", 0.8355, 0.1711, 0.0013], ["N", 0.1633, 0.6656, 0.0146], ["N", 0.3312, 0.9988, 0.014], ["N", 0.1686, 0.1735, 0.0139], ["N", 0.3414, 0.5049, 0.0138], ["N", 0.5044, 0.838, 0.0143], ["N", 0.5, 0.3336, 0.0138], ["N", 0.672, 0.6713, 0.0133], ["N", 0.8318, 0.0016, 0.0133], ["N", 0.6672, 0.1691, 0.0136], ["N", 0.8331, 0.5019, 0.0145], ["N", 0.0003, 0.8384, 0.0129], ["N", 0.0043, 0.3362, 0.0144], ["Ga", 0.1653, 0.6663, 0.0564], ["Ga", 0.3327, 0.9996, 0.056], ["Ga", 0.1666, 0.1678, 0.0557], ["Ga", 0.3343, 0.4994, 0.0559], ["Ga", 0.5018, 0.8345, 0.0562], ["Ga", 0.5, 0.3336, 0.056], ["Ga", 0.668, 0.6676, 0.0553], ["Ga", 0.8328, 0.9997, 0.0555], ["Ga", 0.667, 0.1673, 0.056], ["Ga", 0.8336, 0.5009, 0.056], ["Ga", 0.9992, 0.8338, 0.0553], ["Ga", 0.0012, 0.3342, 0.056], ["N", 0.0, 0.5, 0.0698], ["N", 0.1667, 0.8333, 0.0698], ["N", 0.0, 0.0, 0.0698], ["N", 0.1667, 0.3333, 0.0698], ["N", 0.3333, 0.6667, 0.0698], ["N", 0.3333, 0.1667, 0.0698], ["N", 0.5, 0.5, 0.0698], ["N", 0.6667, 0.8333, 0.0698], ["N", 0.5, 0.0, 0.0698], ["N", 0.6667, 0.3333, 0.0698], ["N", 0.8333, 0.6667, 0.0698], ["N", 0.8333, 0.1667, 0.0698], ["Ga", 0.0, 0.5, 0.112], ["Ga", 0.1667, 0.8333, 0.112], ["Ga", 0.0, 0.0, 0.112], ["Ga", 0.1667, 0.3333, 0.112], ["Ga", 0.3333, 0.6667, 0.112], ["Ga", 0.3333, 0.1667, 0.112], ["Ga", 0.5, 0.5, 0.112], ["Ga", 0.6667, 0.8333, 0.112], ["Ga", 0.5, 0.0, 0.112], ["Ga", 0.6667, 0.3333, 0.112], ["Ga", 0.8333, 0.6667, 0.112], ["Ga", 0.8333, 0.1667, 0.112], ["N", 0.1667, 0.6667, 0.1258], ["N", 0.3333, 1.0, 0.1258], ["N", 0.1667, 0.1667, 0.1258], ["N", 0.3333, 0.5, 0.1258], ["N", 0.5, 0.8333, 0.1258], ["N", 0.5, 0.3333, 0.1258], ["N", 0.6667, 0.6667, 0.1258], ["N", 0.8333, 1.0, 0.1258], ["N", 0.6667, 0.1667, 0.1258], ["N", 0.8333, 0.5, 0.1258], ["N", 0.0, 0.8333, 0.1258], ["N", 1.0, 0.3333, 0.1258], ["Ga", 0.1667, 0.6667, 0.1679], ["Ga", 0.3333, 1.0, 0.1679], ["Ga", 0.1667, 0.1667, 0.1679], ["Ga", 0.3333, 0.5, 0.1679], ["Ga", 0.5, 0.8333, 0.1679], ["Ga", 0.5, 0.3333, 0.1679], ["Ga", 0.6667, 0.6667, 0.1679], ["Ga", 0.8333, 1.0, 0.1679], ["Ga", 0.6667, 0.1667, 0.1679], ["Ga", 0.8333, 0.5, 0.1679], ["Ga", 0.0, 0.8333, 0.1679], ["Ga", 1.0, 0.3333, 0.1679], ["N", 0.0, 0.5, 0.1817], ["N", 0.1667, 0.8333, 0.1817], ["N", 0.0, 0.0, 0.1817], ["N", 0.1667, 0.3333, 0.1817], ["N", 0.3333, 0.6667, 0.1817], ["N", 0.3333, 0.1667, 0.1817], ["N", 0.5, 0.5, 0.1817], ["N", 0.6667, 0.8333, 0.1817], ["N", 0.5, 0.0, 0.1817], ["N", 0.6667, 0.3333, 0.1817], ["N", 0.8333, 0.6667, 0.1817], ["N", 0.8333, 0.1667, 0.1817], ["Ga", 0.0, 0.5, 0.2239], ["Ga", 0.1667, 0.8333, 0.2239], ["Ga", 0.0, 0.0, 0.2239], ["Ga", 0.1667, 0.3333, 0.2239], ["Ga", 0.3333, 0.6667, 0.2239], ["Ga", 0.3333, 0.1667, 0.2239], ["Ga", 0.5, 0.5, 0.2239], ["Ga", 0.6667, 0.8333, 0.2239], ["Ga", 0.5, 0.0, 0.2239], ["Ga", 0.6667, 0.3333, 0.2239], ["Ga", 0.8333, 0.6667, 0.2239], ["Ga", 0.8333, 0.1667, 0.2239], ["N", 0.1667, 0.6667, 0.2377], ["N", 0.3333, 1.0, 0.2377], ["N", 0.1667, 0.1667, 0.2377], ["N", 0.3333, 0.5, 0.2377], ["N", 0.5, 0.8333, 0.2377], ["N", 0.5, 0.3333, 0.2377], ["N", 0.6667, 0.6667, 0.2377], ["N", 0.8333, 1.0, 0.2377], ["N", 0.6667, 0.1667, 0.2377], ["N", 0.8333, 0.5, 0.2377], ["N", 0.0, 0.8333, 0.2377], ["N", 1.0, 0.3333, 0.2377], ["H", 0.3333, 1.0, 0.2597], ["H", 0.1667, 0.1667, 0.2597], ["H", 0.3333, 0.5, 0.2597], ["H", 0.5, 0.8333, 0.2597], ["H", 0.6667, 0.6667, 0.2597], ["H", 0.6667, 0.1667, 0.2597], ["H", 0.8333, 0.5, 0.2597], ["H", 0.0, 0.8333, 0.2597], ["H", 1.0, 0.3333, 0.2597], ["O", 0.1182, 0.8122, 0.7422], ["Ti", 0.1335, 0.5879, 0.7768], ["Ti", 0.857, 0.7685, 0.8828], ["Ti", 0.5197, 0.3574, 0.6686], ["Ti", 0.2031, 0.6866, 0.6681], ["O", 0.1558, 0.5216, 0.6905], ["N", 0.9985, 0.9156, 0.856], ["O", 0.2529, 0.8558, 0.8551], ["O", 0.6956, 0.3334, 0.8537], ["N", 0.5286, 0.8216, 0.7492], ["O", 0.8655, 0.6675, 0.6449], ["Ti", 0.3671, 0.0335, 0.6666], ["O", 0.6937, 0.1964, 0.9125], ["O", 0.4426, 0.624, 0.9174], ["Ti", 0.2062, 0.9853, 0.7595], ["Nb", 0.9921, 0.0838, 0.8822], ["Ti", 0.2833, 0.8367, 0.817], ["N", 0.6461, 0.9753, 0.6916], ["O", 0.0899, 0.4266, 0.7931], ["Ti", 0.0069, 0.1616, 0.7292], ["O", 0.4032, 0.4716, 0.7469], ["O", 0.0038, 0.0501, 0.9611], ["O", 0.5235, 0.2105, 0.8102], ["O", 0.5476, 0.5035, 0.9608], ["N", 0.6516, 0.8139, 0.6457], ["Nb", 0.8692, 0.8729, 0.7729], ["O", 0.6924, 0.3151, 0.7684], ["O", 0.1569, 0.0951, 0.8964], ["O", 0.9813, 0.213, 0.9083], ["O", 0.9375, 0.1735, 0.6941], ["N", 0.0247, 0.1804, 0.8475], ["Ti", 0.8642, 0.3384, 0.7711], ["O", 0.4405, 0.9687, 0.6413], ["Ti", 0.3062, 0.5285, 0.7243], ["O", 0.1968, 0.2391, 0.8038], ["N", 0.0568, 0.9297, 0.7884], ["O", 0.3266, 0.8277, 0.6909], ["O", 0.9306, 0.0608, 0.7988], ["O", 0.827, 0.1337, 0.6443], ["O", 0.8676, 0.8696, 0.6921], ["Ti", 0.8114, 0.3364, 0.9394], ["O", 0.8565, 0.2066, 0.9612], ["Ti", 0.8257, 0.5024, 0.669], ["Nb", 0.1635, 0.9305, 0.8784], ["Nb", 0.5241, 0.1275, 0.768], ["N", 0.6335, 0.1221, 0.7329], ["N", 0.6047, 0.0405, 0.7933], ["O", 0.4784, 0.0027, 0.9611], ["Ti", 0.9553, 0.6623, 0.7344], ["O", 0.3838, 0.004, 0.7381], ["N", 0.0253, 0.7844, 0.9012], ["O", 0.9774, 0.4876, 0.9607], ["Ti", 0.9907, 0.6448, 0.9357], ["O", 0.4464, 0.6427, 0.6981], ["O", 0.1222, 0.703, 0.8044], ["O", 0.3305, 0.6612, 0.644], ["Ti", 0.0151, 0.2036, 0.9461], ["O", 0.8497, 0.3545, 0.6865], ["O", 0.3269, 0.6829, 0.9646], ["O", 0.1513, 0.7938, 0.6443], ["O", 0.383, 0.2091, 0.7678], ["Ti", 0.0166, 0.2416, 0.8104], ["O", 0.5808, 0.4111, 0.9022], ["Nb", 0.5498, 0.0461, 0.894], ["Ti", 0.0246, 0.3606, 0.6708], ["O", 0.6809, 0.4764, 0.6904], ["N", 0.4884, 0.4909, 0.6477], ["O", 0.5325, 0.1596, 0.6837], ["O", 0.0046, 0.4973, 0.6456], ["O", 0.1277, 0.3332, 0.6453], ["N", 0.1755, 0.37, 0.9575], ["O", 0.6542, 0.8263, 0.9588], ["Ti", 0.3281, 0.2882, 0.7356], ["O", 0.8473, 0.2685, 0.8108], ["O", 0.7523, 0.6218, 0.8595], ["O", 0.1546, 0.1049, 0.7388], ["O", 0.8459, 0.4874, 0.9163], ["O", 0.3861, 0.7514, 0.8079], ["O", 0.1633, 0.8249, 0.9595], ["Ti", 0.7017, 0.1695, 0.6965], ["O", 0.1513, 0.5994, 0.9171], ["O", 0.3752, 0.1821, 0.6444], ["N", 0.9669, 0.9674, 0.6433], ["O", 0.8143, 0.9147, 0.8928], ["Nb", 0.5613, 0.8533, 0.7882], ["N", 0.3608, 0.0137, 0.9045], ["Ti", 0.4872, 0.6514, 0.6607], ["O", 0.9725, 0.659, 0.6934], ["Nb", 0.7982, 0.9689, 0.6664], ["O", 0.8379, 0.7102, 0.7524], ["O", 0.1803, 0.9752, 0.6819], ["O", 0.6795, 0.3452, 0.9603], ["Nb", 0.2657, 0.5552, 0.9358], ["O", 0.7054, 0.8084, 0.7963], ["Ti", 0.6656, 0.1977, 0.8275], ["Ti", 0.6208, 0.7769, 0.9224], ["O", 0.5627, 0.8976, 0.9057], ["O", 0.2574, 0.6272, 0.7471], ["O", 0.4061, 0.2996, 0.7015], ["Nb", 0.3228, 0.9947, 0.9451], ["O", 0.6775, 0.3732, 0.643], ["N", 0.8573, 0.6524, 0.9577], ["O", 0.2572, 0.0935, 0.8368], ["O", 0.4649, 0.3835, 0.8397], ["Nb", 0.4943, 0.9161, 0.7197], ["Ti", 0.0769, 0.0396, 0.8221], ["Ti", 0.6758, 0.515, 0.9362], ["O", 0.8748, 0.9802, 0.7427], ["Nb", 0.999, 0.853, 0.6688], ["O", 0.9362, 0.2401, 0.7528], ["Ti", 0.619, 0.4385, 0.8646], ["Ti", 0.3678, 0.2468, 0.8144], ["N", 0.9643, 0.5232, 0.7565], ["O", 0.3199, 0.1447, 0.9613], ["O", 0.5857, 0.0529, 0.8545], ["O", 0.183, 0.3313, 0.7212], ["O", 0.3235, 0.9725, 0.7896], ["O", 0.7165, 0.6808, 0.9142]]}, "definitions": "The barrier for holes is the channel's valence edge less the insulator's, and that for electrons is the insulator's conduction edge less the channel's. By our own rule, the glass's valence edge passes over one filled level for every 20 anions, which in oxides usually puts it 0.2 to 0.7 eV under the highest, and with nitrogen can put it further. Its conduction edge passes over up to as many empty levels that are spread over fewer than ten atoms.", "run_times": ["r²SCAN and HSE06 on the channel's crystal (4 atoms): 11 s on 16 vCPUs (Intel Xeon).", "melt, quench and vibrations of the glass with PET-MAD, 6 runs (109 atoms): 2,332 to 2,613 s each on 4 vCPUs (AMD EPYC).", "r²SCAN relaxation of the glass in the DFT code, 6 runs (109 atoms): 186 to 731 s each on 16 vCPUs (AMD EPYC, Intel Xeon).", "levels of the glass in the DFT code, once with HSE06 and twice with dielectric-dependent PBE0, 6 runs (109 atoms): 435 to 658 s each on 16 vCPUs (Intel Xeon).", "melt and quench of the insulator on the channel with PET-MAD, 10 runs (286 atoms): 554 to 1,786 s each on 16 vCPUs (AMD EPYC, Intel Xeon).", "r²SCAN relaxation of the stack in the DFT code, 10 runs (376 atoms): 370 to 1,316 s each on 16 vCPUs (AMD EPYC, Intel Xeon)."]}